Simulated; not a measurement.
{"series": "The residual resistivity of TiSi2 (C49) with O between the sites", "what_changes": "their number", "about": "These values are gathered from the members' own records, and the series may have further members that aren't given here. A pair of members is compared in the methods that have both. The methods disagree on it if two put it in opposite orders, each by more than any stated margin, and it's otherwise too close to tell if one is within that margin. Signs are counted likewise. A percentage is null where the mean size is within the margin. Agreement between methods doesn't show that they're right.", "quantities": [{"quantity": "the residual resistivity, in µΩ·cm", "methods_and_checks": ["The Kubo–Greenwood formula on plane-wave DFT in VASP, with our own extrapolation from an added scattering rate η to none, in three random supercells of about 200 sites, with their atoms at rest after relaxations by a learned potential and then PBEsol. That potential alone chose the place between the sites. The cells' scatter leaves a value unsure by several per cent or more, in all the methods alike, so close members' order is unsure. We didn't calculate whether a crystal would hold so much disorder. We compared about 680 of our results with about 3 defects for each 100 sites, in PBEsol, with the dilute limit by another method and program, which they needn't match exactly. In hosts with ample carriers, about 530 defects with no spin gave a median of 0.99 times that limit, with four fifths between 0.78 and 1.22 times, and all between 0.3 and 2.5. Another 70 weak scatterers, whose limit is under 5 µΩ·cm, gave 0.8 to 2.3 times, and 34 that were run with spin 0.2 to 1.9. In semimetals and other hosts with few carriers, 46 gave 0.1 to 3.3 times. That leaves out the cases that we call unresolved and ten whose guests lay in another place, and no larger amount was compared. The functionals share these errors, so their spread is no bound on them. This method narrowly passed its lab check on crystals. r²SCAN (or PBEsol, for three with moments) was off by a factor of 1.32 on average, where our limit for passing is 1.35, against the measured residual resistivities of 21 crystals with 2 to 26% of vacancies or solutes. It gave 0.6 to 1.3 times the measured value, but 3.5 times for one nitride whose perfect crystal is unstable. It put in the right order all ten pairs that differ only in amount, and whose measured values differ by over 20%. None had interstitials or exchanged atoms, and none was of NiAl, TiN, Ru, Mo, Rh or Ir."], "members": [{"member": "3.0 for each 100 of all its sites", "note": "The perfect crystal should give zero, but gives 8.7 µΩ·cm in PBEsol and 9.2 µΩ·cm in LDA, as the fit can take low transitions between a crystal's own bands for scattering. This value may be too high by about as much. ", "r²SCAN": 89.6, "PBEsol": 88.0, "LDA": 89.3}, {"member": "6.1 for each 100 of all its sites", "r²SCAN": 146.0, "PBEsol": 142.0, "LDA": 144.0}, {"member": "12.1 for each 100 of all its sites", "note": "A cell changed its shape by 7%, which a film's surroundings might not allow.", "r²SCAN": 171.0, "PBEsol": 165.0, "LDA": 167.0}], "agreement": {"margin": 2.0, "all methods": {"on_each_member's_sign": {"agree": 3, "disagree": 0}, "on_each_pair's_order": {"agree": 3, "disagree": 0}}, "PBEsol against r²SCAN": {"on_each_member's_sign": {"agree": 3, "disagree": 0}, "on_each_pair's_order": {"agree": 3, "disagree": 0}, "mean_difference": -3.87, "mean_absolute_difference_as_percent_of_the_mean_size": 2.9, "mean_absolute_difference_in_changes_between_members_as_percent_of_their_mean_size": 5.4}, "LDA against r²SCAN": {"on_each_member's_sign": {"agree": 3, "disagree": 0}, "on_each_pair's_order": {"agree": 3, "disagree": 0}, "mean_difference": -2.1, "mean_absolute_difference_as_percent_of_the_mean_size": 1.5, "mean_absolute_difference_in_changes_between_members_as_percent_of_their_mean_size": 4.5}}}]}